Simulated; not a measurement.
{"film": "amorphous In–Ga–Zn oxide (In:Ga:Zn = 1:1:2)", "defect": "one H in an oxygen vacancy", "method": "Plane-wave PAW DFT in VASP 6.6.1, with the potentials In_d, Ga_d_GW, Zn, O and H, at 450 eV, in a periodic amorphous cell of about 72 metal atoms, made self-consistent at the one k-point (¼, ¼, ¼). Each run begins with a rough one in PBEsol, which in a charged cell gives a BRMIX warning, as it starts from neutral atoms. Every run is a single point at a structure that r²SCAN relaxed in our DFT code, in a cell that a learned potential had quenched. A defect's structure is a minimum from a search about one site. It needn't be the lowest there, nor its charge the stable one. The cell has one defect for about 100 O, and a uniform background cancels any charge. Its O are matched to the perfect film's by the least movement, which also names any vacant site, and a distance from the defect is from the nearest of that site and its H. r²SCAN and LAK are meta-GGAs, and HSE06 is a screened hybrid. A shift is a core electron's binding energy, as XPS sees it, less its element's mean in the perfect cell. An initial-state shift has no hole, and is that of the depth of r²SCAN's 1s level, for the metals too. A shift with the hole comes from the cost in total energy of taking an electron from one atom's O 1s, In 3d, Ga 2p or Zn 2p shell and out of the cell, while the valence electrons relax, without spin, and the atoms and the other core electrons are held. That cost less the 1s level's depth is set against its mean over eight O, or two atoms of that metal, drawn at random from the perfect cell, and the difference is added to the initial-state shift. A defect's cell is aligned with the perfect one on the levels of the half of the atoms that lie furthest from the defect. The atoms described are any hydroxyl's O, the nearest metal to any H on metal and, where electrons are trapped, the nearby metal or pair of metals whose spheres gain most s electrons in r²SCAN. Beside an H, those must also match the metals that hold the electrons in our DFT code. If that leaves no O or no metal, the most changed one is added, which is that within 4 Å whose 1s level the defect moves most, up or down. In, Ga and Zn count as bonded to O within 2.65, 2.35 and 2.5 Å, and to H within 2.45, 2.2 and 2.25, and H to O within 1.3.", "film's_making": "The film is modelled by 8 cubic, periodic and stoichiometric cells of 162 atoms, with no surface and no hydrogen of their own. A learned potential cooled each from a melt, at 30 K/ps from 1,900 to 700 K, at no pressure. Most compositions were cooled more slowly, but those like this one then tend to crystallise. r²SCAN relaxed the cells to zero pressure, though a cube keeps a shear stress of about 1 GPa, and aged them: it put a vacancy (neutral, and +2) or a proton at each O, or a hydride beside each metal atom, relaxed, undid that and relaxed again, and kept any form that was over 0.04 eV lower with no O–O or metal–metal bond. A wider search can still find lower ones. A sputtered or ALD film isn't made so, and its structure may differ.", "known_errors": "An initial-state shift can have the wrong sign beside a defect: in our first 450 or so defects, r²SCAN's hole added 0.4 to 1.0 eV at a hydroxyl, and took 0.3 to 1.0 eV from a metal with trapped electrons, 0.2 ± 0.1 from a hydride's metal and 0.1 ± 0.2 from an O beside a vacancy. Beside a charged defect that was alone, with no free carriers, the shifts would be roughly 0.2 eV higher for each positive charge and lower for each negative one, which can be 100% of them, and that isn't added. The few drawn atoms leave the zero of the shifts with a hole unsure by about 0.04 eV, or 8% of a shift of 0.5 eV. In five defects' cells, a cutoff of 600 eV or four k-points moved r²SCAN's shifts by at most 0.01 eV, or 2% of their mean size. Between gases, such shifts were within about 5% of those of PySCF with all electrons, though each metal had only two or three gases. No larger cell was tried, and no second code has repeated a film.", "lab_check": "Against hydroxyls' measured O 1s shifts in eight crystalline hydroxides and oxyhydroxides, r²SCAN's were 14% (0.16 eV) off on average, mostly too small, which passes our bar of 25%. LAK's and HSE06's were 12% off. In amorphous InGaZnO₄, ZnGa₂O₄ and ZnAl₂O₄, seven separations of O 1s from a metal's line, less the same in that metal's own oxide, were 92% (0.23 eV) off in r²SCAN, which misses that bar, though the sources themselves scatter by 0.1 to 0.3 eV. The shifts of metal–metal bonds in GaSe and InSe had the right sign and were 33% too small, but are too few for a test. No shift at a vacancy or a hydride was checked.", "series": "XPS shifts: single H atoms in oxygen vacancies in amorphous In–Ga–Zn oxide (In:Ga:Zn = 1:1:2)", "cell": {"name": "cell 1, site 81", "atoms_with_no_defect": "In18 Ga18 Zn36 O90", "side_Å": 12.81, "film's_density_g/cm³": 5.67}, "charge": "−1", "hydrogen_is": "H on metal", "metals_about_the_vacant_site_in_the_perfect_film": "GaZn2", "atoms_within_4_Å_of_the_defect_or_described_below,_by_their_numbers_in_this_cell,_xyz_in_Å": "the vacant site: -0.17 0.91 0.05; H 161: 0.00 0.00 0.00; O 116: -0.73 2.23 -0.46; Ga 21: 1.04 -0.21 1.20; Zn 62: 0.69 1.11 -1.30; Zn 53: -2.02 0.80 -0.23; O 117: 1.63 -1.05 -1.57; O 98: -2.23 -1.28 -0.08; O 92: 0.22 0.62 2.63; O 90: 0.94 -2.08 1.42; O 118: 2.66 0.59 0.70; Zn 61: -0.47 3.75 0.62; O 147: -0.02 0.71 -3.04; O 132: -2.78 0.81 1.73; In 4: 1.41 -2.88 -0.49; Ga 23: -1.53 0.30 2.98; O 157: 2.30 2.22 -1.75; In 14: -0.07 -1.32 -3.07; O 89: -0.60 -2.92 -1.74; O 129: -3.05 0.94 -1.92; Zn 37: 1.17 3.81 -1.65; O 102: -0.61 3.61 2.53; O 125: 1.54 4.28 0.43; In 6: 3.64 -0.50 -1.10; Ga 35: -2.39 -2.85 -0.98; Zn 49: -0.21 -2.60 2.88; O 77: -1.83 -1.50 3.10; Ga 29: -0.85 4.31 -2.82", "about_this_form": ["A wider search in r²SCAN has since found a lower form at this site and charge.", "In r²SCAN this form's highest filled level lies over the conduction edge or within 0.3 eV of it, so in a larger cell the band may take its electrons.", "The perfect film here is a lower form of the cell, to which the search for this defect led, though the drawn atoms are the first form's.", "Its H is bonded as at charge +1, and metals nearby trap the two further electrons. Except in Ga-rich films with no In, such forms nearly always lie over their site's form at +1 in HSE06, even with the Fermi level at the conduction edge."], "atoms": [{"line": "O 1s of atom 116", "is": "the most changed O within 4 Å", "neighbours_(and_how_many_O_each_metal_has)": "Zn at 1.88 Å (4 O), Zn at 1.94 Å (4 O), Zn at 2.00 Å (4 O)", "from_the_defect_Å": 1.52, "in_the_perfect_film": "Ga at 1.83 Å (4 O), Zn at 1.92 Å (4 O), Zn at 1.94 Å (4 O), Zn at 2.50 Å (5 O)", "moved_from_there_Å": 1.52, "initial-state_shift_in_r²SCAN_eV": -1.01, "of_which_the_change_from_the_perfect_film_eV": -0.86, "shift_with_the_hole_eV": {"r²SCAN": -1.36, "LAK": -1.41, "HSE06": -1.46}}, {"line": "Ga 2p of atom 21", "is": "the nearest metal to an H on metal", "neighbours": "O at 1.85, 1.87 and 1.88 Å; H at 1.61 Å; nearest metal Zn at 2.85 Å", "from_the_defect_Å": 1.61, "in_the_perfect_film": "O at 1.83, 1.86, 1.87 and 1.89 Å; nearest metal Zn at 2.96 Å", "moved_from_there_Å": 0.2, "initial-state_shift_in_r²SCAN_eV": 0.07, "of_which_the_change_from_the_perfect_film_eV": 0.34, "shift_with_the_hole_eV": {"r²SCAN": -0.17, "LAK": -0.16, "HSE06": -0.18}}, {"line": "Ga 2p of atom 29", "is": "a metal with a share of the trapped electrons", "neighbours": "O at 1.86, 1.93 and 1.99 Å; nearest metal Zn at 2.39 Å", "from_the_defect_Å": 4.5, "in_the_perfect_film": "O at 1.82, 1.83, 1.84 and 1.85 Å; nearest metal Zn at 2.99 Å", "moved_from_there_Å": 0.25, "s_electrons_gained_in_r²SCAN": 0.12, "initial-state_shift_in_r²SCAN_eV": -0.18, "of_which_the_change_from_the_perfect_film_eV": 0.1, "shift_with_the_hole_eV": {"r²SCAN": -0.73, "LAK": -0.78, "HSE06": -0.8}}, {"line": "Zn 2p of atom 37", "is": "a metal with a share of the trapped electrons", "neighbours": "O at 1.95, 2.05 and 2.16 Å; nearest metal Ga at 2.39 Å", "from_the_defect_Å": 3.61, "in_the_perfect_film": "O at 1.91, 1.93, 1.94 and 2.07 Å; nearest metal Zn at 2.76 Å", "moved_from_there_Å": 0.5, "s_electrons_gained_in_r²SCAN": 0.07, "initial-state_shift_in_r²SCAN_eV": 0.69, "of_which_the_change_from_the_perfect_film_eV": 0.46, "shift_with_the_hole_eV": {"r²SCAN": -0.04, "LAK": -0.08, "HSE06": -0.14}}], "other_atoms_within_4_Å": {"columns": "the atom (and its neighbours), its distance from the defect in Å, its initial-state shift in r²SCAN, and the change in that from the perfect film, in eV", "rows": ["Zn 62 (4 O and 1 H, was 5 O) 1.62 -0.14 0.48", "Zn 53 (4 O and 1 H, was 4 O) 1.87 -0.04 0.19", "O 117 (In3Zn) 2.49 -0.64 -0.15", "O 98 (InGaZn) 2.58 -0.40 0.08", "O 92 (InGa2) 2.63 -0.11 0.14", "O 90 (InGaZn) 2.68 0.07 0.12", "O 118 (In2GaZn) 2.81 -0.01 0.00", "Zn 61 (4 O) 2.91 -0.22 -0.21", "O 147 (In2Zn) 3.10 -0.78 -0.13", "O 132 (InGaZn2) 3.10 0.09 0.13", "In 4 (6 O) 3.24 -0.04 0.02", "Ga 23 (4 O) 3.29 0.03 0.10", "O 157 (Zn4) 3.33 0.04 -0.11", "In 14 (5 O) 3.34 -0.14 -0.10", "O 89 (In3Ga) 3.45 0.35 -0.01", "O 129 (InZn3) 3.49 -0.47 -0.26", "O 102 (In2Zn) 3.69 -0.74 -0.27", "O 125 (InGaZn2) 3.80 0.23 0.01", "In 6 (6 O) 3.83 0.24 -0.09", "Ga 35 (4 O) 3.84 0.45 0.10", "Zn 49 (4 O) 3.88 -0.07 0.07", "O 77 (InGaZn2) 3.90 0.01 0.12"]}, "initial-state_shifts_in_r²SCAN_of_the_cell's_89_O": {"mean_change_from_the_perfect_film_of_the_14_within_4_Å_eV": -0.09, "greatest_eV": {"here": 0.82, "at_the_same_sites_in_the_perfect_film": 0.89}, "number_over_+0.8_eV": {"here": 1, "at_the_same_sites_in_the_perfect_film": 2}}, "rough_addition_to_the_shifts_beside_the_defect_if_it_were_alone,_with_no_background_or_free_carriers,_as_a_point_charge_in_the_film's_calculated_static_permittivity_eV": -0.23, "mean_seconds_for_one_hole_on_16_vCPUs,_with_the_last_two_starting_from_r²SCAN's_orbitals": {"the start in PBEsol": 248, "r²SCAN": 439, "LAK": 531, "HSE06": 2372}, "run_times": ["r²SCAN ground state, with core levels and field gradients, in VASP, 2 runs (162 atoms): 627 to 728 s each on 16 vCPUs (AMD EPYC).", "single points with a core hole in r²SCAN, then LAK, then HSE06, in VASP, 4 runs (162 atoms): 3,033 to 4,088 s each on 16 vCPUs (AMD EPYC, Intel Xeon).", "LAK ground state, with core levels and field gradients, in VASP (162 atoms): 896 s on 16 vCPUs (AMD EPYC).", "HSE06 ground state, with core levels and field gradients, in VASP (162 atoms): 2,634 s on 16 vCPUs (Intel Xeon)."]}